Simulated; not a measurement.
{"formula": "MgZn", "space_group": "Pm-3m", "property": "plasma frequency and Fermi velocity", "method": {"name": "r²SCAN", "program": "The DFT code and BoltzTraP2 26.3.1", "known_error": "In our tests on 28 metals, its plasma frequencies missed the measured ones by 13% in the median and were mostly too high, most of all in the magnets Fe and FeSn, at 1.7 and 2.6 times the measured."}, "notes": ["BoltzTraP2 interpolated the bands from 1254 irreducible k-points. The sums over the Fermi surface are at 300 K, without spin–orbit coupling. The plasma frequency is Drude's, unscreened. All electrons are taken to have one mean free path λ, which isn't calculated. Correlations that make electrons heavier are left out."], "structure": {"cell": {"a": 3.262}, "sites": [["Mg", "1a", 0, 0, 0], ["Zn", "1b", 0.5, 0.5, 0.5]], "relaxed_in": "r²SCAN", "starting_structure": "a calculated one from the Alexandria database"}, "values": {"plasma_frequency_eV": 9.15, "rms_fermi_velocity_1e5_m_per_s": 13.9, "resistivity_times_mean_free_path_1e-16_ohm_m2": 8.32}, "ground_state": {"method": "r²SCAN", "program": "dft", "energy_above_hull_meV_per_atom": 55, "magnetic_order": "none"}, "notes_on_the_results": {"notes": ["On their own k-mesh, these sums have 0.29 states per eV and atom at the Fermi level.", "The remaining notes are on the crystal's structure and ground state.", "The crystal's relaxation began in space group P4/mmm with 2 atoms in the primitive cell, and ended within 0.03 Å of the higher symmetry of space group Pm-3m.", "Another structure of this formula, one built by analogy with a form of MgCo, in space group Fd-3m, lies 53 meV per atom below the crystal."]}, "run_times": {"this_property": ["r²SCAN single point with band energies, 5 runs (2 atoms, 1,152 k-points): from 6 s (bands at 196 k-points) to 15 s (bands at 1,254 k-points) on 4 vCPUs (Intel Xeon), summing to 42 s.", "BoltzTraP2, band interpolation and Boltzmann transport, 3 runs (2 atoms, 3 bands): from 9 s (196 irreducible k-points) to 17 s (1,254 irreducible k-points) on 4 vCPUs (AMD EPYC), summing to 35 s.", "Together these used 5.1 vCPU-minutes."]}}